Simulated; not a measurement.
{"formula": "Y4HfIn5", "space_group": "P4/mmm", "property": "magnetic ground state among collinear orders", "method": {"name": "r²SCAN", "program": "dft", "known_error": "On metals with no moment on V to Ni or in an f shell in our tests, it told rightly whether a magnet has a net moment or is an antiferromagnet in 4 of 7, gave moments to 7 of 18 that have no magnetic order, and made weak magnets' moments several times too large. Its competing phases and elements may have used any of our builds. Put on one zero, their energies agreed within 0.13 meV per atom in nine of ten, but about one magnetic run in fifty ended in another state."}, "notes": ["The moments are spins alone, and a site's is that within a sphere whose radius is about 0.4 of its atom's shortest bond.", "A label such as Y1 counts that element's sites, in the structure's order.", "The values with spin–orbit coupling rest on a further run, with no atom moved and the spins started along c. All the others leave it out.", "r²SCAN can give a metal moments that are too large, or that the real one lacks, and can choose the wrong order."], "caution": "Some of these results are doubtful; see the notes after them.", "structure": {"cell": {"a": 3.769, "c": 17.936}, "sites": [["Y", "2g", 0, 0, 0.188], ["Y", "2g", 0, 0, 0.3958], ["Hf", "1a", 0, 0, 0], ["In", "1d", 0.5, 0.5, 0.5], ["In", "2h", 0.5, 0.5, 0.0857], ["In", "2h", 0.5, 0.5, 0.2925]], "relaxed_in": "r²SCAN", "starting_structure": "a calculated one from the Alexandria database"}, "values": {"magnetic_order": "antiferromagnetic", "kind_of_order_is_decided_in_this_method": false, "net_moment_μB_per_formula_unit": 0.0, "site_moments_μB": {"Y1": [0.06, -0.06], "Hf": [0.4, -0.4]}, "with_spin_orbit": {"sizes_of_spin_moments_μB": {"Hf": 0.41}}, "without_it_on_the_same_k_points": {"sizes_of_spin_moments_μB": {"Hf": 0.42}}, "list_of_orders": [{"order": "the ground state's order (spins opposed in none of the Hf–Hf pairs at 3.77 Å and all at 17.94 Å)", "energy_meV_per_magnetic_atom": -2.2}, {"order": "spins opposed in none of the Hf–Hf pairs at 3.77 Å and half at 17.94 Å", "energy_meV_per_magnetic_atom": -0.1}, {"order": "parallel spins", "energy_meV_per_magnetic_atom": 0}, {"order": "spins opposed in 1/4 of the Hf–Hf pairs at 3.77 Å and none at 17.94 Å (0.3 μB on Hf)", "energy_meV_per_magnetic_atom": 21}, {"order": "spins opposed in all of the Hf–Hf pairs at 3.77 Å and all at 17.94 Å (0.3 μB on Hf)", "energy_meV_per_magnetic_atom": 33}]}, "ground_state": {"method": "r²SCAN", "program": "dft", "energy_above_hull_meV_per_atom": 77}, "notes_on_the_results": {"notes": ["By their coarse meshes of k-points, the list's energies can be several meV off.", "Started from a learned potential's guess instead, DFT relaxes the crystal into another form, with space group P4/mmm and 25.13 Å³ per atom, which is 24 meV per atom lower, and which the energy above the hull doesn't count. That form is antiferromagnetic, with moments of up to 0.27 μB within atomic spheres.", "The magnetic order is undecided, since the lowest states are too close to rank with confidence. One of them has a net moment of 0.7 μB per formula unit, and the values are for another. Spins are parallel out to 16.85 Å, and opposed in all of the Hf–Hf pairs at 17.94 Å and in all at 18.33 Å. The spins form alternating (001) layers, 17.9 Å apart.", "This is the lowest state found from nine collinear starts. The list's distances and energies, per Hf, are from rougher runs with fewer k-points, on the structure relaxed from parallel spins. With the full k-points, and relaxed only where that promised a gain, this state lies 0.8 meV per Hf below parallel spins. Relaxing this order promised next to no gain, so its structure is the one to which the parallel start relaxed. The list leaves out further states, from +33 up."]}}